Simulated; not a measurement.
{"formula": "ScZr2Rh", "space_group": "P4mm", "property": "magnetic ground state among collinear orders", "method": {"name": "r²SCAN", "program": "dft", "known_error": "On metals with no moment on V to Ni or in an f shell in our tests, it told rightly whether a magnet has a net moment or is an antiferromagnet in 4 of 7, gave moments to 7 of 18 that have no magnetic order, and made weak magnets' moments several times too large. Its competing phases and elements may have used any of our builds. Put on one zero, their energies agreed within 0.13 meV per atom in nine of ten, but about one magnetic run in fifty ended in another state."}, "notes": ["The moments are spins alone, and a site's is that within a sphere whose radius is about 0.4 of its atom's shortest bond.", "A label such as Zr1 counts that element's sites, in the structure's order.", "The polarisation is averaged over about 0.1 eV."], "caution": "Some of these results are doubtful; see the notes after them.", "structure": {"cell": {"a": 3.289, "c": 7.536}, "sites": [["Sc", "1a", 0, 0, 0], ["Zr", "1a", 0, 0, 0.4212], ["Zr", "1b", 0.5, 0.5, 0.6985], ["Rh", "1b", 0.5, 0.5, 0.2078]], "relaxed_in": "r²SCAN", "starting_structure": "a calculated one from the Alexandria database"}, "values": {"magnetic_order": "ferromagnetic", "kind_of_order_is_decided_in_this_method": false, "net_moment_μB_per_formula_unit": 0.78, "magnetisation_T": 0.11, "site_moments_μB": {"Sc": 0.22, "Zr1": -0.03, "Zr2": 0.25, "Rh": 0.04}, "spin_polarisation_at_fermi_level_percent": 21, "list_of_orders": [{"order": "parallel spins", "energy_meV_per_magnetic_atom": 0}, {"order": "spins opposed in all of the Sc–Zr2 pairs at 5.75 Å", "energy_meV_per_magnetic_atom": 2.0}, {"order": "no moments", "energy_meV_per_magnetic_atom": 14.9}]}, "ground_state": {"method": "r²SCAN", "program": "dft", "energy_above_hull_meV_per_atom": 80}, "notes_on_the_results": {"notes": ["By their coarse meshes of k-points, the list's energies can be several meV off.", "The magnetic order is undecided, since the lowest states are too close to rank with confidence. One of them has opposed spins and no net moment, and the values are for another. DFT often gives a metal weak moments that the real one lacks, so this one's may not be real.", "This is the lowest state found from eight collinear starts. The list's distances and energies, per magnetic atom, are from rougher runs with fewer k-points, on the structure relaxed from parallel spins. With the full k-points, and relaxed only where that promised a gain, the best other state lies 2.3 meV per magnetic atom higher. The atoms that count as magnetic here are all of the Sc and half of the Zr."]}}